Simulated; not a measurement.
{"formula": "NaMnF4", "space_group": "P2_1/c", "property": "relaxed structure and formation energy", "method": {"name": "r²SCAN+U (U = 1.7 eV on Mn)", "program": "dft", "known_error": "On oxides and halides with a U in our tests, it missed measured formation enthalpies by 0.03 eV per atom and volumes by 1% on average. Its competing phases and elements may have used any of our builds. Put on one zero, their energies agreed within 0.13 meV per atom in nine of ten, but about one magnetic run in fifty ended in another state."}, "notes": ["A learned potential took the relaxation's first steps, and DFT finished it. No distortion of lower symmetry was looked for, except any that an order of spins or orbitals brings, so the crystal may be unstable against one.", "The hull is built from a list of measured and predicted phases of these elements, in the same method. Most of those were relaxed by a learned potential and then loosely by DFT, which in a few left the potential's cell as it was.", "The energies of the metals with a U, and of O₂, F₂ and Cl₂, each have a shift that is fitted to measured formation enthalpies.", "In our tests on fluorides of Cr and Co, the method favoured the metal's higher valence by about 0.2 eV per metal atom, which bears on the energy above the hull.", "A label such as F1 counts that element's sites, in the structure's order.", "The formation energy is relative to bcc Na, Mn's fitted energy and F₂'s fitted energy.", "In our tests on five chlorides and bromides, the gap in r²SCAN with a U was up to 1.5 eV too narrow. We have tested no fluoride, whose gap may be several eV too narrow.", "r²SCAN+U can choose the wrong magnetic order, or give one to a crystal that really has none."], "caution": "Some of these results are doubtful; see the notes after them.", "structure": {"cell": {"a": 5.739, "b": 4.896, "c": 5.793, "beta": 108.79}, "sites": [["Na", "2a", 0, 0, 0], ["Mn", "2d", 0.5, 0, 0.5], ["F", "4e", 0.1943, 0.1551, 0.3854], ["F", "4e", 0.3762, 0.7331, 0.6629]], "relaxed_in": "r²SCAN+U (U = 1.7 eV on Mn)", "before_relaxation": {"source": "a measured one from the Crystallography Open Database", "space_group": "P2_1/c", "cell": {"a": 5.755, "b": 4.892, "c": 5.76, "beta": 108.62}, "sites": [["Na", "2a", 0, 0, 0], ["Mn", "2d", 0.5, 0, 0.5], ["F", "4e", 0.196, 0.151, 0.385], ["F", "4e", 0.378, 0.733, 0.66]]}}, "values": {"formation_energy_eV_per_atom": -2.92, "energy_above_hull_meV_per_atom": 0, "band_gap_eV": 2.15, "gap_is_direct": false, "least_direct_gap_eV": 2.23, "density_g_per_cm3": 3.32, "volume_Å3_per_atom": 12.84, "magnetic_order": "ferromagnetic", "kind_of_order_is_decided_in_this_method": false, "net_moment_μB_per_formula_unit": 4.0, "dimensions_of_bonding": 3, "is_polar": false, "nearest_neighbours_Å": {"Mn–F": 1.83, "Na–F": 2.24}, "neighbours": {"Na": "6 F (2 at 2.24, 2 at 2.28 and 2 at 2.35 Å) [NaF₆ octahedron, angles 71 to 109°]", "Mn": "6 F (2 at 1.83, 2 at 1.88 and 2 at 2.17 Å) [MnF₆ octahedron, uneven bonds, angles 84 to 96°]", "F1": "1 Mn at 1.83 Å and 2 Na at 2.24 and 2.28 Å", "F2": "2 Mn at 1.88 and 2.17 Å and 1 Na at 2.35 Å"}, "shortest_distances_of_other_pairs_Å": {"Na–Mn": 3.36, "Na–Na": 3.79, "Mn–Mn": 3.79}, "lowest_mixture_of_other_formulas": [{"formula": "NaMn2F7", "space_group": "C2/c", "share_of_atoms": 0.556, "formation_energy_eV_per_atom": -2.851, "structure_is_by_analogy": true}, {"formula": "Na2MnF5", "space_group": "P2_1/c", "share_of_atoms": 0.444, "formation_energy_eV_per_atom": -2.948, "structure_is_from": "the Materials Project"}], "energy_above_that_mixture_meV_per_atom": -25}, "measured": ["Measured at an unlisted temperature: a = 5.755 Å, b = 4.892 Å, c = 5.760 Å and β = 108.62° (Zeitschrift für Naturforschung B 46, 1669, 1991; COD 1008528). The relaxed volume is 0.3% larger. In the measured cell, the relaxed fractional coordinates put every atom within 0.03 Å of its measured place.", "The measured magnetic order is antiferromagnetic, in a collinear pattern, down to 4 K, by neutron diffraction, on a powder (Molinier et al., Zeitschrift für Naturforschung B, 1991).", "The measured ordered moment of its Mn atoms is 3.52 μB, at a low temperature, by neutron diffraction, on a powder (Molinier et al., Zeitschrift für Naturforschung B, 1991).", "The measured Néel temperature is 13 K, by neutron diffraction, on a powder (Molinier et al., Zeitschrift für Naturforschung B, 1991).", "A real order can be non-collinear, or repeat over a longer distance than any of the few arrangements that are calculated.", "An ordered moment that is measured by neutrons includes the orbital part, and in an antiferromagnet is lowered by zero-point fluctuations of the spins, while a calculated one is the spin within a sphere.", "Measured: volume 12.81 Å³/atom (diffraction).", "Measured: volume 12.78 Å³/atom (diffraction)."], "notes_on_the_results": {"notes": ["Through its 6 F, Na shares edges with 2 Mn, and corners with 4 Na (Na–F–Na 114°) and 4 Mn. Through its 6 F, Mn shares edges with 2 Na, and corners with 4 Na and 4 Mn (Mn–F–Mn 138°).", "Another structure of this formula, one built by analogy with a form of CsMnF₄, in space group P4/n, lies 36 meV per atom above the crystal.", "The relaxed crystal is itself among the listed phases, one from the Materials Project, and the Materials Project or the COD lists a sample in its space group.", "The magnetic order is undecided, since the lowest states are too close to rank with confidence.", "The gap depends on the order: in r²SCAN+U and on the same k-points, another state, with opposed spins and no net moment, has a gap that is 0.06 eV wider.", "Occupations of the d shells' natural orbitals, out of 1 for each spin, with U = 1.7 eV on Mn: Mn, majority 1.00 × 2, 0.99, 0.98, 0.37 and minority 0.22, 0.11, 0.09, 0.07, 0.05.", "The electrons with a U may settle in several states, and this is the lowest that a search found in this cell.", "The band gap is indirect, from Γ to a point near k = (0.5, 0.33, 0). Both edges of the gap belong to the majority spin. The least direct gap within one spin lies at a point near k = (0.33, 0, −0.07). Here k is in the reciprocal axes of the conventional cell."]}, "run_times": {"relaxation_and_ground_state": ["r²SCAN+U single point, 16 runs (spin-polarised): from 8 s (12 atoms, 36 k-points, light settings) to 23 s (24 atoms, 32 k-points, light settings) on 4 vCPUs (AMD EPYC), summing to 3.5 min.", "r²SCAN+U single point, 8 runs (spin-polarised): from 9 s (24 atoms, 32 k-points, light settings) to 56 s (48 atoms, 72 k-points) on 16 vCPUs (AMD EPYC), summing to 2.6 min.", "r²SCAN+U search for the lowest filling of the orbitals, 2 runs (12 atoms, 3×3×3 k-mesh, spin-polarised, light settings): 8 s each on 4 vCPUs (AMD EPYC).", "r²SCAN+U relaxation, 2 runs (spin-polarised): 10 s (12 atoms, 60 k-points, 7 steps) and 18 s (24 atoms, 32 k-points, 5 steps) on 16 vCPUs (AMD EPYC).", "r²SCAN+U single point with band energies, 2 runs (12 atoms, 288 k-points, spin-polarised): 8 s (bands at 43 k-points) and 23 s (bands at 145 k-points) on 16 vCPUs (AMD EPYC).", "Together these used 73 vCPU-minutes."]}}